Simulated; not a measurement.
{"material": "amorphous Ge₅₀Te₅₀", "family": "selector and phase-change alloys", "design": {"base": "Ge", "second": "Te", "second_percent": 50, "third": null, "third_percent": 0, "fourth": null, "fourth_percent": 0}, "nominal_atomic_percent": {"Ge": 50.0, "Te": 50.0}, "method": "One cell of this glass, which learned potentials quenched from the melt and DFT then relaxed. One cell's values scatter about the glass's. The melts were cooled under a load, which was chosen to bring six trial glasses near their measured densities. So fast a quench leaves more disorder than a real glass has, and the composition may really crystallise or unmix. VASP then calculated the cells in r²SCAN+rVV10 at one k-point, without spin. A cell counts as relaxed if no force is over 0.15 eV/Å. A learned potential proposes how the ions follow a strain or a field, and directions in which it slides are pinned. That can leave one cell's modulus a fifth too high. The moduli are Voigt's averages, an upper bound. Neighbours are counted within 0.4 Å of the sum of their covalent radii but not across four-membered rings, and their means are over the atoms. The mean bond length averages each kind of bond's median. The formation energy is from the elements' crystals and molecules, whose runs had their own cutoff and k-meshes, with no correction. The electrons' responses are plain r²SCAN's. The spectrum is of independent electrons on a finer mesh, with the empty bands raised by HSE06's shift. Tauc's line is fitted where α is 100,000 to 400,000 per cm. The index is at 1550 nm, from that spectrum alone. The index leaves out the defects' absorption, below the Tauc gap or under 0.25 eV in r²SCAN. A nearly gapless cell's index can be a fifth from the others'.", "check_against_measurements": {"summary": "Against measurements on chalcogenide films and glasses, this method's mean error, and its root-mean-square error in a change, were: density 3% low and 4% (32 cases, and 1 with no value); Young's modulus 14% low and 20% (32 cases); index 7% high and 11% (18 cases); dielectric constant κ 4% high and 24% (8 cases, and 2 with no value); Tauc gap 22% low and 29% (27 cases). Over amorphous materials of all sorts, they were 1% high and 2% for 50 bond lengths, and 1% high and 13% for 53 coordination numbers. Between like materials the Tauc gap did no better than predicting no change. There were too few cases to judge dielectric constant κ. No formation energy or thermal conductivity was compared.", "properties": {"density": {"bar": "met", "least_change_taken_as_resolved": "10%"}, "Young's modulus": {"bar": "missed, with an error in a change of 20%, against a bar of 13% and 44% for predicting no change", "least_change_taken_as_resolved": "22%"}, "refractive index": {"bar": "missed, with an error in a change of 11%, against a bar of 3.5% and 22% for predicting no change", "least_change_taken_as_resolved": "13%"}, "mean bond length": {"bar": "missed, with an error in a change of 2.7% among films, against a bar of 2% and 22% for predicting no change", "least_change_taken_as_resolved": "4%"}, "mean coordination number": {"bar": "missed, with an error in a change of 13% (15% among films), against a bar of 10% and 69% for predicting no change", "least_change_taken_as_resolved": "17%"}}, "failed": {"Tauc gap, between like materials": "an error in a change of 29%, against a bar of 9% and 24% for predicting no change"}}, "atoms_in_the_cell": {"Ge": 50, "Te": 50}, "density_g_per_cm3": 5.599, "youngs_modulus_gpa": 34.095, "mean_coordination": 2.94, "mean_bond_length_angstrom": 2.688, "formation_energy_ev_per_atom": 0.064, "bulk_modulus_gpa": 24.178, "shear_modulus_gpa": 13.476, "failures": [], "structure_from_the_learned_potential": {"cubic_cell_side_angstrom": 14.324, "positions_angstrom": {"Ge": [[14.135, 11.628, 4.895], [3.926, 4.893, 2.368], [6.979, 0.092, 4.922], [4.267, 12.801, 12.5], [1.174, 8.979, 12.096], [3.099, 13.137, 2.925], [1.202, 5.468, 6.36], [12.726, 7.418, 8.553], [0.341, 4.422, 11.913], [3.885, 5.139, 14.015], [8.858, 2.15, 9.325], [3.754, 5.204, 10.358], [5.242, 11.819, 2.173], [8.79, 13.202, 12.411], [5.672, 8.963, 7.261], [13.031, 6.409, 0.616], [1.807, 2.182, 5.633], [1.994, 13.937, 13.02], [12.334, 0.793, 2.174], [3.306, 8.81, 10.742], [12.863, 3.602, 8.647], [0.503, 6.923, 2.408], [6.787, 5.249, 7.757], [12.223, 11.23, 13.165], [13.169, 13.974, 10.154], [7.866, 5.401, 11.867], [4.443, 2.622, 3.445], [7.388, 7.627, 8.39], [5.893, 8.107, 4.92], [9.239, 13.236, 3.797], [6.42, 1.248, 0.674], [7.028, 5.394, 2.41], [9.411, 4.846, 1.605], [11.406, 7.27, 4.555], [3.43, 12.19, 6.52], [9.999, 9.416, 10.37], [10.934, 6.488, 6.973], [1.535, 0.914, 7.783], [2.448, 12.01, 8.966], [11.273, 12.756, 8.685], [9.543, 8.581, 0.911], [13.18, 9.627, 11.323], [2.123, 10.021, 14.244], [11.341, 2.67, 13.006], [12.545, 10.759, 2.84], [5.247, 4.364, 5.852], [12.322, 0.345, 5.764], [10.595, 9.189, 3.125], [6.262, 13.375, 8.904], [6.312, 9.682, 3.062]], "Te": [[4.749, 11.041, 10.518], [11.088, 12.206, 5.938], [8.778, 12.285, 9.805], [11.125, 12.703, 1.692], [13.202, 9.365, 0.596], [10.306, 4.042, 11.062], [4.158, 0.177, 5.204], [6.951, 7.981, 1.114], [13.532, 3.449, 14.232], [4.827, 10.72, 14.088], [13.989, 7.916, 4.757], [6.418, 4.141, 13.934], [0.086, 14.154, 3.848], [0.747, 12.251, 11.328], [3.528, 0.135, 9.336], [10.056, 6.379, 13.873], [3.17, 3.77, 7.463], [3.848, 6.504, 4.714], [2.746, 8.315, 1.832], [4.716, 7.093, 12.249], [7.45, 13.015, 1.42], [6.968, 1.185, 7.378], [11.606, 5.086, 3.088], [3.733, 1.178, 1.257], [7.95, 6.525, 4.819], [7.636, 8.267, 10.902], [9.099, 4.084, 7.365], [9.66, 2.366, 0.648], [0.338, 2.003, 9.902], [13.511, 9.939, 8.716], [10.583, 1.525, 4.126], [6.22, 0.199, 12.165], [1.338, 4.435, 2.83], [1.064, 6.625, 13.309], [8.552, 10.402, 4.241], [1.238, 12.343, 0.764], [6.055, 11.54, 6.731], [2.88, 3.358, 12.221], [7.087, 2.367, 3.38], [11.823, 7.301, 11.05], [3.302, 8.233, 8.109], [11.143, 1.169, 8.278], [9.619, 8.735, 7.57], [0.507, 5.931, 8.983], [6.187, 4.025, 10.049], [11.654, 0.12, 12.464], [0.177, 13.032, 7.505], [2.539, 10.728, 4.538], [13.65, 3.438, 6.043], [9.62, 10.338, 13.207]]}}, "structure_relaxed_by_dft": {"cubic_cell_side_angstrom": 14.373, "positions_angstrom": {"Ge": [[13.875, 11.674, 4.482], [3.946, 4.806, 2.508], [7.311, 13.844, 3.994], [4.216, 12.789, 12.566], [1.276, 8.95, 12.03], [3.288, 13.027, 3.066], [1.228, 5.357, 6.612], [12.792, 7.17, 8.65], [0.288, 4.441, 11.907], [3.762, 5.142, 14.03], [8.665, 1.836, 9.374], [3.779, 5.136, 10.34], [5.16, 11.614, 2.053], [8.641, 13.313, 12.504], [5.698, 8.975, 7.382], [12.991, 6.54, 0.613], [1.816, 2.025, 5.698], [2.072, 14.03, 13.369], [12.484, 1.042, 2.007], [3.423, 8.811, 10.73], [12.455, 3.294, 8.752], [0.515, 7.022, 2.379], [6.834, 5.244, 7.812], [12.3, 11.345, 12.815], [13.149, 14.147, 10.659], [7.841, 5.322, 11.908], [4.511, 2.447, 3.638], [7.427, 7.624, 8.542], [5.935, 8.051, 5.055], [9.859, 13.776, 3.801], [6.309, 1.262, 0.635], [7.048, 5.372, 2.572], [9.462, 4.95, 1.725], [11.554, 7.474, 4.568], [3.514, 12.133, 6.59], [10.124, 9.442, 10.376], [10.992, 6.39, 6.905], [1.383, 0.833, 7.908], [2.412, 11.907, 8.955], [11.928, 12.901, 8.851], [9.414, 8.664, 0.877], [13.354, 9.644, 11.186], [2.204, 9.976, 14.236], [11.342, 3.072, 13.068], [12.331, 11.012, 2.504], [5.315, 4.298, 5.912], [12.709, 0.51, 5.787], [10.58, 9.281, 3.017], [6.382, 13.414, 8.997], [6.322, 9.65, 3.189]], "Te": [[4.736, 11.144, 10.472], [11.305, 12.388, 5.538], [8.785, 12.469, 9.978], [10.979, 13.071, 1.443], [13.271, 9.675, 0.372], [10.266, 4.254, 10.921], [3.996, 0.213, 5.553], [6.875, 7.938, 1.246], [13.569, 3.669, 0.052], [4.918, 10.595, 13.969], [14.135, 8.16, 4.683], [6.33, 4.065, 13.948], [0.092, 14.286, 3.646], [0.536, 12.48, 11.721], [3.396, 0.038, 9.411], [9.948, 6.421, 13.971], [3.229, 3.632, 7.543], [3.872, 6.434, 4.815], [2.837, 8.249, 1.778], [4.77, 7.024, 12.211], [7.285, 13.037, 1.37], [7.113, 0.954, 7.316], [11.787, 5.262, 3.062], [3.705, 1.19, 1.39], [8.078, 6.558, 4.867], [7.797, 8.262, 11.086], [9.179, 4.044, 7.613], [9.666, 2.527, 0.644], [0.118, 1.965, 10.005], [13.525, 9.736, 8.551], [10.886, 1.803, 4.151], [6.069, 0.3, 12.27], [1.274, 4.502, 2.89], [1.059, 6.659, 13.295], [8.587, 10.562, 4.179], [1.487, 12.29, 1.023], [6.167, 11.549, 6.864], [2.814, 3.334, 12.18], [7.161, 2.192, 3.455], [11.935, 7.376, 11.181], [3.251, 8.36, 8.105], [11.02, 1.027, 8.122], [9.666, 8.688, 7.647], [0.705, 5.964, 9.218], [6.244, 3.92, 10.068], [11.402, 0.474, 12.511], [0.049, 13.001, 7.489], [2.656, 10.753, 4.58], [13.537, 3.556, 6.251], [9.517, 10.455, 13.314]]}}, "run_times": ["melt and quench on a learned NEP in LAMMPS, and an anneal on PET-MAD-S 1.6, 6 runs (100 atoms): 728 to 1,445 s each on 4 vCPUs (AMD EPYC, Intel Xeon).", "r²SCAN+rVV10 relaxation in VASP, 6 runs (100 atoms): 580 to 1,070 s each on 16 vCPUs (AMD EPYC, Intel Xeon).", "r²SCAN response to a field in VASP, 2 runs (100 atoms): 2,903 to 3,787 s each on 16 vCPUs (AMD EPYC).", "r²SCAN+rVV10 force constants in VASP, 2 runs (100 atoms): 477 to 485 s each on 16 vCPUs (AMD EPYC, Intel Xeon).", "r²SCAN+rVV10 elastic constants in VASP, 6 runs (100 atoms): 904 to 1,262 s each on 16 vCPUs (AMD EPYC).", "HSE06 levels in VASP, 4 runs (100 atoms): 164 to 262 s each on 16 vCPUs (AMD EPYC, Intel Xeon).", "r²SCAN optical spectrum in VASP, 4 runs (100 atoms): 359 to 683 s each on 16 vCPUs (AMD EPYC).", "r²SCAN response to a field in VASP, with no result, 2 runs: 55 to 147 s each on 16 vCPUs (AMD EPYC, Intel Xeon)."]}